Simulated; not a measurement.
{"formula": "RbNaBr2", "space_group": "R-3m", "property": "spin–orbit splittings at the band edges", "method": {"name": "r²SCAN with spin–orbit coupling", "program": "dft", "known_error": "In our tests on 11 semiconductors with no atom heavier than tellurium, r²SCAN's split-off energies were typically 5% under the measured ones (in Carrier and Wei, arXiv:cond-mat/0403409), while its gaps are usually too narrow, and its spin splittings have had only one test against measurement (Sakano et al., arXiv:1205.3005)."}, "notes": ["The bands, and so the gap, were made self-consistent with spin–orbit coupling, with no atom moved.", "The crystal has an inversion, which with time reversal keeps every level twofold, so no band's spins are split.", "The remaining notes are on the crystal's structure and ground state.", "The gap of a halide in r²SCAN+rVV10 is typically 25 to 35% too narrow, by our tests."], "caution": "The crystal's structure or ground state is in some doubt; see the notes after the results.", "structure": {"cell": {"a": 4.45, "c": 22.591}, "sites": [["Rb", "3a", 0, 0, 0], ["Na", "3b", 0, 0, 0.5], ["Br", "6c", 0, 0, 0.2372]], "relaxed_in": "r²SCAN+rVV10", "starting_structure": "a calculated one from the Alexandria database"}, "values": {"r²SCAN_gap_without_the_coupling_eV": 4.85, "r²SCAN_gap_with_the_coupling_eV": 4.69, "valence_top_at": "Γ", "conduction_bottom_at": "Γ", "valence_spin_splitting_meV": 0, "valence_spin_splitting_coefficient_α_eV_Å": 0, "conduction_spin_splitting_meV": 0, "conduction_spin_splitting_coefficient_α_eV_Å": 0}, "ground_state": {"method": "r²SCAN+rVV10", "program": "dft", "energy_above_hull_meV_per_atom": 29, "magnetic_order": "none"}, "notes_on_the_results": {"notes": ["Without the coupling, the valence edge at Γ has three levels within 26 meV. With it, the second pair of levels there lies 19 meV lower than the first, and the third 355 meV lower. The closest fit to one threefold level has a split-off energy of 345 meV. That doesn't count as a value, since without the coupling another level lies 334 meV lower, and the coupling here may be strong enough to mingle the two.", "Without the coupling, the conduction edge isn't a threefold level that lies clear of the other bands, so it gets no split-off energy.", "The remaining notes are on the crystal's structure and ground state.", "Learned potentials relaxed some other structures of this formula and put them higher, and DFT didn't calculate them, so one may still be lower."]}, "run_times": {"this_property": ["r²SCAN single point, 2 runs (4 atoms): 5 s (75 k-points) and 6 s (338 k-points) on 4 vCPUs (Intel Xeon).", "r²SCAN single point with band energies, 2 runs (4 atoms, 75 k-points): 4 s (bands at 3 k-points) and 7 s (bands at 68 k-points) on 4 vCPUs (Intel Xeon).", "r²SCAN+SOC single point with band energies (4 atoms, 75 k-points, with a search for the band edges over many further k-points): 7 s on 16 vCPUs (Intel Xeon).", "Together these used 3.3 vCPU-minutes."]}}